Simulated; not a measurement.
{"material": "amorphous Hf₆₁Sc₃₉ oxide", "family": "amorphous high-κ oxides", "design": {"base": "Hf", "second": "Sc", "second_percent": 39, "third": null, "third_percent": 0, "fourth": null, "fourth_percent": 0, "nitrogen": 0}, "nominal_atomic_percent": {"Hf": 21.75, "O": 64.35, "Sc": 13.9}, "method": "One cell of this glass, which learned potentials quenched from the melt and DFT then relaxed. One cell's values scatter about the glass's. Springs kept the hot anions from pairing. So fast a quench leaves more disorder than a real glass has, and the composition may really crystallise or unmix. VASP then calculated the cells in r²SCAN+rVV10 at one k-point, without spin. A cell counts as relaxed if no force is over 0.15 eV/Å. A learned potential proposes how the ions follow a strain or a field, and directions in which it slides are pinned. That can leave one cell's modulus a fifth too high. The moduli are Voigt's averages, an upper bound. Neighbours are counted within 1.32 times the cation's usual distance to its three nearest anions, and their means are over the cations. The mean bond length averages each kind of bond's median. The formation energy is from the elements' crystals and molecules, whose runs had their own cutoff and k-meshes, with no correction. The electrons' responses are plain r²SCAN's. The spectrum is of independent electrons on a finer mesh, with the empty bands raised by HSE06's shift. Tauc's line is fitted where α is 30,000 to 200,000 per cm, and no gap is given where it ends well below the cells' lowest transitions. The index is at 633 nm, from ε∞ in a finite field, with that spectrum's dispersion.", "check_against_measurements": {"summary": "Against measurements on dense films and bulk glasses of oxides and oxynitrides, this method's mean error, and its root-mean-square error in a change, were: density 1% low and 5% (45 cases); Young's modulus 18% low and 21% (29 cases); index 1% high and 3% (34 cases); dielectric constant κ 3% low and 37% (76 cases); Tauc gap 13% low and 23% (31 cases, and 1 with no value). Over amorphous materials of all sorts, they were 1% high and 2% for 50 bond lengths, and 1% high and 13% for 53 coordination numbers. No formation energy or thermal conductivity was compared.", "properties": {"density": {"bar": "met", "least_change_taken_as_resolved": "12%"}, "Young's modulus": {"bar": "missed, with an error in a change of 21% (23% among films), against a bar of 11% and 64% for predicting no change", "least_change_taken_as_resolved": "26%"}, "refractive index": {"bar": "missed, with an error in a change of 4.1% among films, against a bar of 3.5% and 19% for predicting no change", "least_change_taken_as_resolved": "7%"}, "dielectric constant κ": {"bar": "missed, with an error in a change of 37% (45% among films), against a bar of 15% and 90% for predicting no change", "least_change_taken_as_resolved": "57%"}, "Tauc gap": {"bar": "missed, with an error in a change of 23%, against a bar of 9% and 39% for predicting no change", "least_change_taken_as_resolved": "26%"}, "mean bond length": {"bar": "missed, with an error in a change of 2.7% among films, against a bar of 2% and 22% for predicting no change", "least_change_taken_as_resolved": "4%"}, "mean coordination number": {"bar": "missed, with an error in a change of 13% (15% among films), against a bar of 10% and 69% for predicting no change", "least_change_taken_as_resolved": "17%"}}}, "atoms_in_the_cell": {"Hf": 22, "O": 65, "Sc": 14}, "density_g_per_cm3": 7.284, "youngs_modulus_gpa": 137.85, "mean_coordination": 6.083, "mean_bond_length_angstrom": 2.103, "formation_energy_ev_per_atom": -3.731, "bulk_modulus_gpa": 111.049, "shear_modulus_gpa": 53.302, "failures": [], "structure_from_the_learned_potential": {"cubic_cell_side_angstrom": 10.858, "positions_angstrom": {"Hf": [[0.089, 5.57, 0.182], [2.965, 7.465, 0.068], [10.533, 0.383, 4.571], [3.564, 5.146, 5.793], [2.733, 4.787, 9.018], [10.013, 7.647, 5.134], [4.954, 2.266, 6.035], [10.153, 9.004, 0.011], [2.208, 8.5, 4.869], [5.007, 10.636, 0.314], [1.682, 10.756, 9.572], [2.372, 10.383, 2.23], [7.209, 8.174, 2.511], [7.96, 6.752, 10.641], [5.312, 10.782, 3.562], [5.061, 2.978, 2.915], [2.091, 2.568, 4.027], [7.7, 3.232, 0.143], [9.962, 9.625, 7.697], [8.363, 2.95, 6.291], [10.659, 2.703, 8.863], [10.437, 4.545, 4.113]], "O": [[6.413, 4.26, 9.754], [1.664, 6.529, 9.549], [8.602, 1.219, 5.147], [1.577, 1.395, 2.236], [4.203, 6.184, 9.798], [0.809, 1.676, 10.477], [8.373, 0.104, 7.602], [3.379, 0.819, 10.335], [6.35, 1.561, 10.59], [0.842, 7.225, 4.019], [8.535, 7.453, 3.832], [0.546, 9.057, 9.129], [3.395, 6.796, 4.472], [0.261, 0.648, 8.16], [0.973, 10.077, 0.704], [10.178, 2.881, 6.939], [8.656, 8.249, 1.157], [2.97, 3.067, 5.895], [8.761, 2.263, 9.544], [3.968, 3.565, 10.397], [6.573, 2.65, 7.219], [6.443, 6.823, 1.198], [1.819, 3.038, 8.4], [5.296, 6.149, 6.326], [3.592, 9.23, 1.013], [4.021, 1.57, 4.218], [0.072, 5.116, 2.266], [1.605, 4.276, 10.842], [1.025, 9.819, 3.673], [10.419, 4.69, 9.115], [9.601, 0.376, 2.866], [3.507, 8.541, 6.516], [8.536, 3.774, 4.401], [10.841, 2.574, 3.998], [3.242, 8.843, 9.353], [7.979, 4.81, 6.988], [3.184, 3.471, 2.38], [9.09, 2.611, 1.483], [0.836, 8.573, 6.386], [6.241, 9.888, 1.811], [6.371, 9.055, 4.239], [9.278, 10.835, 0.182], [1.723, 4.594, 4.354], [6.076, 9.123, 6.921], [3.606, 9.62, 3.796], [2.426, 5.908, 7.219], [7.48, 6.566, 8.783], [8.757, 5.044, 0.356], [2.518, 10.571, 7.774], [6.219, 3.884, 1.576], [5.905, 10.146, 9.471], [9.546, 9.741, 5.527], [10.181, 5.733, 5.739], [9.306, 7.79, 7.074], [1.191, 7.175, 1.099], [4.298, 1.324, 7.67], [4.195, 0.799, 1.942], [9.905, 7.065, 10.104], [8.82, 9.223, 9.324], [3.645, 6.219, 1.543], [5.14, 3.92, 4.67], [5.875, 0.535, 5.463], [4.41, 4.126, 7.732], [6.51, 1.563, 3.063], [1.479, 0.989, 5.274]], "Sc": [[7.851, 0.212, 9.556], [2.515, 2.55, 0.568], [9.348, 5.927, 7.811], [2.046, 7.891, 7.959], [2.005, 6.017, 2.784], [5.209, 7.951, 5.619], [6.261, 5.233, 7.882], [10.464, 1.142, 1.213], [2.112, 1.532, 7.081], [4.491, 9.935, 7.952], [5.047, 5.204, 0.477], [5.172, 2.578, 9.118], [7.44, 10.277, 5.975], [8.407, 2.053, 3.272]]}}, "structure_relaxed_by_dft": {"cubic_cell_side_angstrom": 10.845, "positions_angstrom": {"Hf": [[0.07, 5.57, 0.181], [2.947, 7.472, 0.072], [10.528, 0.381, 4.563], [3.55, 5.128, 5.784], [2.718, 4.794, 9.006], [10.012, 7.646, 5.13], [4.936, 2.261, 6.031], [10.165, 8.981, 0.022], [2.217, 8.499, 4.865], [5.021, 10.642, 0.325], [1.683, 10.749, 9.571], [2.379, 10.386, 2.232], [7.201, 8.15, 2.495], [7.94, 6.778, 10.588], [5.318, 10.761, 3.571], [5.048, 2.949, 2.904], [2.088, 2.566, 4.021], [7.678, 3.244, 0.137], [9.948, 9.613, 7.698], [8.359, 2.899, 6.316], [10.651, 2.696, 8.856], [10.417, 4.536, 4.123]], "O": [[6.379, 4.244, 9.738], [1.647, 6.534, 9.543], [8.607, 1.197, 5.134], [1.585, 1.402, 2.229], [4.178, 6.187, 9.792], [0.814, 1.683, 10.467], [8.362, 0.124, 7.59], [3.386, 0.829, 10.317], [6.338, 1.557, 10.591], [0.845, 7.232, 4.011], [8.535, 7.443, 3.824], [0.546, 9.049, 9.123], [3.389, 6.786, 4.475], [0.262, 0.651, 8.163], [0.993, 10.07, 0.708], [10.2, 2.851, 6.917], [8.642, 8.256, 1.151], [2.946, 3.061, 5.891], [8.745, 2.273, 9.522], [3.953, 3.574, 10.385], [6.54, 2.676, 7.234], [6.428, 6.816, 1.171], [1.826, 3.033, 8.405], [5.289, 6.116, 6.315], [3.596, 9.234, 1.018], [4.009, 1.556, 4.22], [0.054, 5.113, 2.267], [1.593, 4.283, 10.842], [1.031, 9.813, 3.668], [10.422, 4.682, 9.106], [9.601, 0.37, 2.852], [3.513, 8.534, 6.515], [8.532, 3.75, 4.436], [10.83, 2.558, 3.974], [3.239, 8.836, 9.345], [8.015, 4.77, 6.983], [3.172, 3.478, 2.384], [9.068, 2.609, 1.478], [0.839, 8.572, 6.377], [6.239, 9.873, 1.815], [6.386, 9.047, 4.24], [9.313, 10.824, 0.15], [1.71, 4.592, 4.353], [6.073, 9.107, 6.904], [3.613, 9.611, 3.788], [2.425, 5.912, 7.214], [7.464, 6.533, 8.735], [8.727, 5.057, 0.333], [2.5, 10.537, 7.765], [6.198, 3.871, 1.562], [5.893, 10.139, 9.459], [9.54, 9.722, 5.524], [10.185, 5.731, 5.739], [9.31, 7.784, 7.072], [1.157, 7.2, 1.095], [4.272, 1.309, 7.655], [4.212, 0.829, 1.941], [9.886, 7.061, 10.074], [8.793, 9.197, 9.319], [3.62, 6.223, 1.543], [5.114, 3.905, 4.661], [5.89, 0.548, 5.461], [4.379, 4.11, 7.723], [6.512, 1.558, 3.081], [1.489, 0.977, 5.265]], "Sc": [[7.846, 0.213, 9.542], [2.51, 2.56, 0.563], [9.356, 5.923, 7.799], [2.038, 7.889, 7.95], [1.986, 6.007, 2.78], [5.212, 7.918, 5.61], [6.271, 5.169, 7.84], [10.452, 1.156, 1.209], [2.096, 1.522, 7.076], [4.484, 9.921, 7.94], [5.03, 5.205, 0.476], [5.132, 2.56, 9.112], [7.441, 10.244, 5.955], [8.403, 2.049, 3.276]]}}, "run_times": ["melt and quench on the learned potential PET-MAD-S 1.6 (with VASP's single points, to correct its pressure), 6 runs (101 atoms): 5,157 to 11,955 s each on 4 vCPUs (AMD EPYC, Intel Xeon).", "r²SCAN+rVV10 relaxation in VASP, 6 runs (101 atoms): 387 to 2,012 s each on 16 vCPUs (AMD EPYC, Intel Xeon).", "r²SCAN response to a field in VASP, 4 runs (101 atoms): 1,565 to 1,963 s each on 16 vCPUs (AMD EPYC, Intel Xeon).", "r²SCAN+rVV10 force constants in VASP, 4 runs (101 atoms): 665 to 1,001 s each on 16 vCPUs (AMD EPYC, Intel Xeon).", "r²SCAN+rVV10 elastic constants in VASP, 5 runs (101 atoms): 1,140 to 2,588 s each on 16 vCPUs (AMD EPYC, Intel Xeon).", "HSE06 levels in VASP, 4 runs (101 atoms): 176 to 278 s each on 16 vCPUs (AMD EPYC).", "r²SCAN optical spectrum in VASP, 4 runs (101 atoms): 518 to 976 s each on 16 vCPUs (AMD EPYC).", "r²SCAN+rVV10 elastic constants in VASP, with no result: 953 s on 16 vCPUs (AMD EPYC)."]}